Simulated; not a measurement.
{"formula": "Zn2GaPN4", "space_group": "I-4", "property": "point defect", "of": {"defect": "C on N's site"}, "method": {"name": "r²SCAN supercell at one k-point, searched from several starting structures in PBEsol, corrected for its size, and set against HSE06's band edges", "program": "VASP 6.6.1, with our DFT code for the band edges and the permittivity, and pydefect 0.10.1 for the correction", "known_error": "Twenty-four acceptors' levels were 0.26 eV from measured ones on average, and mostly too deep; formation energies were 0.5 eV off for Schottky and Frenkel pairs, nearly all in halides, and a like calculation of neutral oxygen vacancies was 0.8 eV off."}, "notes": ["Charges from +3 to −1 were calculated, in a supercell of 80 atoms whose images lie 9.6 Å apart. There, at one mean-value k-point, away from Γ, VASP relaxed 13 defect structures with PBEsol, and then, with r²SCAN, the best at each charge that the defect held. A relaxation stops, often at its first step in the second functional, once it is predicted to gain under 4 meV more in the first or 8 meV in the second, and that gain is counted. One that runs out of steps may have up to 50 meV left. The size correction (after Kumagai and Oba) uses a static permittivity of 9.9 to 10.0 by axis.", "The remaining notes are on the crystal's structure and ground state.", "The gap in r²SCAN is typically 20 to 30% too narrow, by our tests."], "caution": "Some of these results are doubtful; see the notes after them.", "structure": {"cell": {"a": 4.471, "c": 8.479}, "sites": [["Zn", "2a", 0, 0, 0], ["Zn", "2c", 0, 0.5, 0.25], ["Ga", "2b", 0, 0, 0.5], ["P", "2d", 0, 0.5, 0.75], ["N", "8g", 0.2047, 0.7216, 0.6363]], "relaxed_in": "r²SCAN", "starting_structure": "a calculated one from the Alexandria database"}, "values": {"host_band_gap_eV": 3.88, "stable_charges": [1, 0, -1], "transition_levels": [{"charges": "+1/0", "above_valence_band_eV": 0.64, "below_conduction_band_eV": 3.24}, {"charges": "0/-1", "above_valence_band_eV": 1.53, "below_conduction_band_eV": 2.35}], "formation_energy_with_fermi_level_at_valence_band_top_eV": {"+3": 2.34, "+2": 2.57, "+1": 1.83, "0": 2.47, "-1": 4.0}, "formation_energy_with_fermi_level_in_mid_gap_eV": 2.06, "growth_for_these_energies": {"chemical_potentials_from_elements_at_0_K_eV": {"C": 0.0, "N": -0.92}, "in_equilibrium_with": ["elemental C", "elemental Zn", "solid GaN from the Materials Project", "solid Zn₃P₂ from the Materials Project"]}, "unpaired_electrons": {"+1": 2, "0": 1, "-1": 0}, "capture_of_a_carrier": {"charge_before": 0, "captures": "electron", "zero_phonon_line_eV": 2.35, "relaxation_energy_eV": 0.57, "mean_phonon_energy_meV": 75, "huang_rhys_factor": 7.5, "classical_barrier_to_nonradiative_capture_eV": 1.4, "emission_peak_if_radiative_eV": 1.78, "emission_width_at_300_K_eV": 0.51}}, "ground_state": {"method": "r²SCAN", "program": "our DFT code", "energy_above_hull_meV_per_atom": 12, "magnetic_order": "none"}, "notes_on_the_results": {"notes": ["Aligned by the mean electrostatic potential, HSE06's valence-band top lies 0.68 eV below r²SCAN's, and its conduction-band bottom 0.31 eV above r²SCAN's, whose gap is 2.89 eV with the supercell's settings. Unless it is said below, a deep level stays put while those edges move, so its depth changes by that edge's shift.", "At a charge of −1, it has 1 P at 1.69 Å, 1 Ga at 1.91 Å and 2 Zn at 1.98 Å, where N had 1 P at 1.66 Å, 1 Ga at 1.93 Å and 2 Zn at 2.02 to 2.05 Å. At a charge of 0, with one unpaired electron and 44% of the atoms' spin on one C, it has 1 P at 1.73 Å, 1 Ga at 1.94 Å and 2 Zn at 2.02 to 2.08 Å, where N had 1 P at 1.66 Å, 1 Ga at 1.93 Å and 2 Zn at 2.02 to 2.05 Å. At a charge of +1, with two unpaired electrons and 38% of the atoms' spin on one C, it has 1 P at 1.75 Å, 1 Ga at 2.02 Å and 2 Zn at 2.08 Å, where N had 1 P at 1.66 Å, 1 Ga at 1.93 Å and 2 Zn at 2.02 to 2.05 Å.", "At a charge of +3 it or the atoms near it can rearrange, but the best such structure that was found misses being stable by 0.51 eV where it comes nearest: it has 1 N at 1.40 Å, 1 P at 1.74 Å and 2 Zn at 2.13 Å, where N had 1 P at 1.66 Å, 1 Ga at 1.93 Å and 2 Zn at 2.02 to 2.05 Å (of which 1 Ga is now 2.97 Å away), and lies 0.7 Å off the site.", "By these energies the crystal can't form from N₂ at 1000 K and 1 bar (−1.03 eV for N), so the growth that needs the least of that gas is taken, whether or not it is the best.", "At a charge of 0 the defect can capture an electron from the conduction-band bottom, which frees 2.35 eV. The atoms then move, by 1.3 amu^½ Å in mass-weighted distance, and give 0.57 eV to phonons, so the emission peaks at 1.78 eV. Of that relaxation, 0.20 eV is the correction for the cell's size, mostly for the ions' polarisation beyond it. The motion and its forces are only those within the cell. By the forces that set off that motion, the phonons' mean energy is 75 meV, and so the Huang–Rhys factor is 7.5. That makes the band 0.49 eV wide at half its height in the cold, and 0.51 eV at 300 K. The two states' parabolas cross 1.4 eV up, which is the classical barrier to capture without light. Any error in HSE06's gap passes into these energies. Stiff modes rule the phonons' mean energy, so the Huang–Rhys factor is a lower bound. In our tests in GaN, this method's emission peaks were 0.15 to 0.9 eV too low.", "At a charge of +2, where it isn't stable, the last carriers may be the band's own, which only so small a cell holds near the defect. The size correction reaches 1.6 eV, so the energy at a charge of +3 is less sure. The level (+1/0) lies inside r²SCAN's own valence band, and would leave the gap if it moved with that edge to HSE06's. Each charge's spin was chosen in PBEsol, at a k-point that splits degenerate levels, so a higher one may be the true one. Only the nearest neighbours are listed, so longer bonds may be left out. HSE06 often makes so wide a gap too narrow, by a few tenths of an eV or, in the widest, by over 2 eV, so levels may lie further from one edge or both than is given, and one just inside the true gap may be missed. The edges' error also passes into the formation energies of charged states, and of those with a shallow or localised carrier.", "The remaining notes are on the crystal's structure and ground state.", "The crystal lies 12 meV per atom above another structure of this formula, one from our own calculations in space group Pc."]}, "run_times": {"this_property": ["Our DFT code, r²SCAN single point (8 atoms, 5×5×5 k-mesh): 6 s on 4 vCPUs (AMD EPYC).", "Our DFT code, HSE06 single point with band energies (8 atoms, 5×5×5 k-mesh, bands at 3 k-points): 32 s on 16 vCPUs (AMD EPYC).", "Our DFT code, r²SCAN single point with band energies (8 atoms, 245 k-points, bands at 4 k-points): 9 s on 4 vCPUs (AMD EPYC).", "Our DFT code, r²SCAN DFPT Γ-point phonons, permittivity and Born charges with their ground state (8 atoms, 5×5×5 k-mesh, further k-points of its own for the field's response): 9 s on 16 vCPUs (AMD EPYC).", "pydefect, finite-size charge corrections, 23 runs: 2 to 4 s each on 4 vCPUs, summing to 62 s.", "Its runs, timed or not, include those on the perfect crystal, and any on an element, but not those behind its hull of competing phases."]}}